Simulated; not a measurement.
{"formula": "Rb3CaSn2Br9", "space_group": "P-3m1", "property": "Mössbauer parameters", "of": {"nucleus": "119Sn"}, "method": {"name": "r²SCAN+rVV10", "program": "dft", "known_error": "In our tests its isomer shifts missed 27 measured ones by 0.12 mm/s on average, and its splittings were typically a quarter off, and too large for tin(II)."}, "notes": ["The parameters are for atoms at rest. Velocities are for the γ ray of 23.87 keV. The splitting has the sign of eQVzz, for the excited level's tabulated quadrupole moment Q of −132 mb (Stone, IAEA, INDC(NDS)-0833, 2021).", "The isomer shift is against CaSnO₃ or SnO₂, from the density at the nucleus by a straight line that is fitted to the measured shifts of 27 sites. How well it ranks similar crystals hasn't been tested.", "Spin–orbit coupling is left out, which can move the gradients at and beside Sn. In our tests it moved some heavy elements' by next to nothing, and Bi's in Bi₂Se₃ by over half.", "The remaining notes are on the crystal's structure and ground state.", "The gap of a halide in r²SCAN+rVV10 is typically 25 to 35% too narrow, by our tests.", "With spin–orbit coupling a gap in r²SCAN+rVV10 is usually too narrow, so it needn't be nearer the real one than the gap without."], "structure": {"cell": {"a": 8.095, "c": 9.962}, "sites": [["Rb", "1a", 0, 0, 0], ["Rb", "2d", "1/3", "2/3", 0.3521], ["Ca", "1b", 0, 0, 0.5], ["Sn", "2d", "1/3", "2/3", 0.8336], ["Br", "3e", 0.5, 0, 0], ["Br", "6i", 0.165, 0.835, 0.6622]], "relaxed_in": "r²SCAN+rVV10", "starting_structure": "a calculated one from the Alexandria database"}, "values": {"sites": {"Sn": {"isomer_shift_mm_per_s": 4.16, "quadrupole_splitting_mm_per_s": 0.0, "Vzz_1e21_V_per_m2": -0.049, "asymmetry": 0, "Vzz_axis": "along c"}}}, "ground_state": {"method": "r²SCAN+rVV10", "program": "dft", "energy_above_hull_meV_per_atom": 72, "magnetic_order": "none"}, "notes_on_the_results": {"notes": ["By Löwdin's projections, Sn's valence shell holds 1.92 s and 1.52 p electrons, of which the p orbital along the axis of Vzz holds 0.51 electrons, and the two across it 0.51 each on average. These counts move charge from anions to cations, so they compare only between sites with like neighbours, and to about 0.03 electron. In our tests an imbalance of under 0.2 electron followed the gradient poorly. In a few test crystals an s electron was worth about +3.6 mm/s of shift, and a p electron −0.4."]}, "run_times": {"this_property": ["r²SCAN+rVV10 single point with electric field gradients (15 atoms, 100 k-points): 13 s on 16 vCPUs (Intel Xeon).", "r²SCAN+rVV10 single point (15 atoms, 100 k-points): 17 s on 16 vCPUs (Intel Xeon).", "Together these used 8.0 vCPU-minutes."]}}